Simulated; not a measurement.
{"formula": "CsPbCl3", "space_group": "Pm-3m", "property": "relaxed structure and ground state", "method": {"name": "r²SCAN", "program": "VASP 6.6.1", "in_general": "The crystal is relaxed with density functional theory in VASP, a plane-wave PAW code, using r²SCAN, a meta-GGA functional, with spin. DFT starts from a learned potential's guess (PET-MAD or PET-OMat) where that lies near the starting structure, and from the starting structure too where the guess goes far. A few collinear magnetic orders are tried wherever a moment survives, and the relaxation keeps the starting symmetry unless such an order lowers it. All this is at 0 K, for perfectly ordered crystals, without zero-point energy, spin–orbit coupling, a Hubbard U or long-range dispersion forces. VASP gives the energies, forces and stresses, and our own optimiser moves the atoms and the cell, with the stress corrected for the finite cutoff.", "caveats": ["Spin–orbit coupling, which is left out, may narrow this gap. In our tests on 186 insulators with lead, pooled over methods from PBE and r²SCAN to hybrids and G₀W₀, it took 0.3 eV off the gap in the median, and up to 1.4."]}, "values": {"volume_Å3_per_atom": 36.54, "density_g_per_cm3": 4.06, "formation_energy_eV_per_atom": -1.76, "cohesive_energy_eV_per_atom": 3.23, "band_gap_eV": 2.47, "least_direct_gap_eV": 2.47, "magnetic_order": "none"}, "structure": {"cell": {"a": 5.674}, "sites": [["Cs", "1a", 0, 0, 0], ["Pb", "1b", 0.5, 0.5, 0.5], ["Cl", "3c", 0, 0.5, 0.5]], "relaxed_in": "r²SCAN", "starting_structure": "a calculated one from the Materials Project", "before_relaxation": {"space_group": "Pm-3m", "cell": {"a": 5.68}, "sites": [["Cs", "1a", 0, 0, 0], ["Pb", "1b", 0.5, 0.5, 0.5], ["Cl", "3c", 0, 0.5, 0.5]]}}, "notes_on_the_results": {"notes": ["Relaxed CsPbCl₃: space group Pm-3m, 5 atoms in the primitive cell, 36.54 Å³ per atom, 4.06 g/cm³", "Neighbours: Cs has 12 Cl at 4.01 Å [CsCl₁₂ cuboctahedron]. Pb has 6 Cl at 2.84 Å [PbCl₆ octahedron]. Cl has 2 Pb at 2.84 Å (180° apart) and 4 Cs at 4.01 Å.", "Formation energy: −1.760 eV per atom, from bcc Cs (space group Im-3m), fcc Pb (space group Fm-3m) and Cl₂ molecules.", "Magnetism: no moments survive from a start with parallel spins.", "Band gap (r²SCAN): 2.47 eV, direct, at R. Spin–orbit coupling, which is left out, may narrow this gap. In our tests on 186 insulators with lead, pooled over methods from PBE and r²SCAN to hybrids and G₀W₀, it took 0.3 eV off the gap in the median, and up to 1.4."]}, "run_times": {"this_calculation": ["VASP, r²SCAN single point (5 atoms, 32 k-points, spin-polarised, light settings): 44 s on 4 vCPUs (AMD EPYC).", "The learned potential PET-OMat, finite-difference Hessian to precondition DFT's relaxation, 2 runs (5 atoms): 8 to 10 s each on 4 vCPUs (AMD EPYC).", "VASP, r²SCAN relaxation, 2 runs (5 atoms, 3 steps): 71 s (32 k-points) and 1.7 min (108 k-points) on 4 vCPUs (AMD EPYC).", "VASP, r²SCAN single point with band energies (5 atoms, 54 k-points, bands at 31 k-points): 67 s on 4 vCPUs (AMD EPYC).", "Together these used 20 vCPU-minutes."]}}